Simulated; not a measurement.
{"formula": "C14H11DyN2O11", "space_group": "P-1", "property": "refractive index and optical absorption", "method": {"name": "r²SCAN+rVV10 by independent particles, moved to HSE06's gap, without excitons, local fields, phonons or spin–orbit coupling", "program": "our DFT code", "known_error": "We have no test with 4f electrons held in the core, and in our tests on 54 other crystals with direct gaps over 1.2 eV, it missed the refractive index measured below the gap by 3% on average."}, "notes": ["The onsets share the error of HSE06's gap. In our tests on six semiconductors with 4f electrons in the core, HSE06's gap was narrower than the measured one, mostly an edge of absorption, by 0.35 eV on average and by up to 0.6.", "Coordinates of k are in the reciprocal axes of the conventional cell.", "The remaining notes are on the crystal's structure and ground state.", "Dy is calculated as trivalent, with its 4f electrons held in the core, so their moment and levels are left out. Its PAW file is pslibrary's, regenerated with an added f projector that was set by agreement with VASP.", "The gap in r²SCAN+rVV10 is usually too narrow, but the 4f levels that are left out, above all Pr's and Tb's, can really lie inside a wide gap, and make the real one narrower still."], "values": {"refractive_index_at_long_wavelengths": 1.8, "electronic_permittivity": 3.23, "refractive_index_at_589_nm": 1.85, "refractive_index_at_589_nm_by_polarisation": {"at 22° from c": 1.56, "at 22° from a": 1.93, "at 30° from b": 2.03}, "birefringence_at_long_wavelengths": 0.41, "birefringence_at_589_nm": 0.469, "abbe_number": 18, "onset_of_direct_absorption_at_1_per_μm_eV": 3.93, "onset_above_band_gap_eV": 0.08, "onset_of_direct_absorption_at_10_per_μm_eV": 4.03, "direct_absorption_at_589_nm_per_μm": 0, "efficiency_of_an_ideal_solar_cell_0.5_μm_thick_by_direct_absorption_percent": 0.1}, "structure": {"cell": {"a": 9.124, "b": 9.067, "c": 9.133, "alpha": 87.92, "beta": 86.56, "gamma": 86.32}, "sites": [["N", "2i", 0.1236, 0.3664, 0.2707], ["N", "2i", 0.1685, 0.6238, 0.1493], ["H", "2i", 0.023, 0.9403, 0.5872], ["H", "2i", 0.1033, 0.038, 0.8142], ["H", "2i", 0.1561, 0.9898, 0.0784], ["H", "2i", 0.25, 0.8029, 0.6745], ["H", "2i", 0.3019, 0.1937, 0.9459], ["H", "2i", 0.3289, 0.4874, 0.4639], ["H", "2i", 0.3969, 0.1234, 0.0628], ["H", "2i", 0.4081, 0.18, 0.6705], ["H", "2i", 0.3959, 0.6357, 0.4027], ["H", "2i", 0.3907, 0.8996, 0.4367], ["H", "2i", 0.5068, 0.8056, 0.5334], ["Dy", "2i", 0.3686, 0.4175, 0.1492], ["C", "2i", -0.0013, 0.5511, 0.7595], ["C", "2i", 0.0182, 0.8321, 0.6399], ["C", "2i", 0.0252, 0.1324, 0.8263], ["C", "2i", 0.0309, 0.6054, 0.2018], ["C", "2i", 0.0689, 0.271, 0.7785], ["C", "2i", 0.1162, 0.8837, 0.1143], ["C", "2i", 0.1153, 0.2304, 0.3297], ["C", "2i", 0.1363, 0.6137, 0.7494], ["C", "2i", 0.144, 0.7549, 0.6856], ["C", "2i", 0.2103, 0.7576, 0.1063], ["C", "2i", 0.2137, 0.2777, 0.6952], ["C", "2i", 0.2598, 0.1511, 0.3653], ["C", "2i", 0.2724, 0.5463, 0.8166], ["C", "2i", 0.3647, 0.7642, 0.0397], ["O", "2i", 0.2323, 0.3631, 0.5905], ["O", "2i", 0.2547, 0.4536, 0.9211], ["O", "2i", 0.2553, 0.03, 0.4336], ["O", "2i", 0.3062, 0.1861, 0.052], ["O", "2i", 0.3138, 0.1783, 0.7401], ["O", "2i", 0.3576, 0.5429, 0.375], ["O", "2i", 0.3754, 0.217, 0.3254], ["O", "2i", 0.3926, 0.5945, 0.7688], ["O", "2i", 0.4001, 0.8789, 0.9743], ["O", "2i", 0.4475, 0.6442, 0.0525], ["O", "2i", 0.4622, 0.8117, 0.4371]], "relaxed_in": "r²SCAN+rVV10", "starting_structure": "a measured one from the Crystallography Open Database"}, "ground_state": {"method": "r²SCAN+rVV10", "program": "our DFT code", "energy_above_hull_meV_per_atom": 159, "magnetic_order_without_4f_moments": "none"}, "notes_on_the_results": {"notes": ["Every transition is moved up by 0.87 eV, which makes the least direct gap 3.90 eV, as in HSE06. The band gap in HSE06 is 3.84 eV, and without phonons nothing is absorbed between the two.", "The transition across r²SCAN+rVV10's least direct gap, at a point near k = (0.03, 0.13, −0.4), is weak: its Kane energy 2|p|²/m is 0.03 eV, as a mean over polarisations. The first transition at that point whose mean Kane energy is 1 eV or more lies 0.98 eV higher.", "Some polarisation reaches 1 per μm at 3.90 eV, and at 4.20 eV all of them do, a spread of 0.30 eV. The first polarisation lies at 30° from b and the last at 7° from c, 66° apart.", "Up to 11 eV, the mean ε₂, smoothed by 0.1 eV, has peaks of 4.3 at 4.8 eV, 2.1 at 5.9 eV and 1.5 at 8.2 eV.", "Local fields would lower the index and the absorption most for light polarised perpendicular to its chains. The 4f electrons of Dy are held in the core, so every transition from or to them is missing, and the real crystal can absorb light below these onsets.", "The remaining notes are on the crystal's structure and ground state.", "Its volume ends 5% smaller than in the measured structure from which it began. The calculation leaves out thermal and zero-point expansion."]}, "run_times": {"this_property": ["Our DFT code, HSE06 single point with band energies (78 atoms, 8 k-points, bands at 6 k-points): 7.3 min on 32 vCPUs (AMD EPYC).", "Our DFT code, r²SCAN+rVV10 single point with independent-particle optics (78 atoms, 3×3×3 k-mesh, 349 bands, k·p interpolation between the k-points): 76 s on 16 vCPUs (AMD EPYC).", "Our DFT code, r²SCAN+rVV10 single point with independent-particle optics (78 atoms, 3×3×3 k-mesh, 1 k-point for the optics, 118 empty bands): 65 s on 16 vCPUs (AMD EPYC).", "Together these used 4.5 vCPU-hours."]}}